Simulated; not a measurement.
{"formula": "C14H10FNOS", "space_group": "P-1", "property": "spin–orbit splittings at the band edges", "method": {"name": "r²SCAN with spin–orbit coupling", "program": "dft", "known_error": "In our tests on 11 semiconductors with no atom heavier than tellurium, r²SCAN's split-off energies were typically 5% under the measured ones (in Carrier and Wei, arXiv:cond-mat/0403409), while its gaps are usually too narrow, and its spin splittings have had only one test against measurement (Sakano et al., arXiv:1205.3005)."}, "notes": ["The bands, and so the gap, were made self-consistent with spin–orbit coupling, with no atom moved.", "The crystal has an inversion, which with time reversal keeps every level twofold, so no band's spins are split.", "Coordinates of k are in the reciprocal axes of the conventional cell.", "The remaining notes are on the crystal's structure and ground state.", "In a crystal of molecules, the gap in r²SCAN+rVV10 was typically 35 to 45% narrower than by G₀W₀ in our tests."], "values": {"r²SCAN_gap_without_the_coupling_eV": 2.66, "r²SCAN_gap_with_the_coupling_eV": 2.66, "valence_top_at": "near k = (0.08, 0, −0.5)", "conduction_bottom_at": "zone-boundary point k = (0, 0.5, −0.5)", "valence_spin_splitting_meV": 0, "valence_spin_splitting_coefficient_α_eV_Å": 0, "conduction_spin_splitting_meV": 0, "conduction_spin_splitting_coefficient_α_eV_Å": 0}, "structure": {"cell": {"a": 7.09, "b": 7.056, "c": 12.105, "alpha": 100.07, "beta": 98.43, "gamma": 109.44}, "sites": [["C", "2i", 0.0115, 0.0502, 0.3241], ["C", "2i", 0.0728, 0.4145, 0.1149], ["C", "2i", 0.0557, 0.9875, 0.2182], ["C", "2i", 0.0661, 0.4789, 0.7218], ["C", "2i", 0.0871, 0.5636, 0.8366], ["C", "2i", 0.1308, 0.5889, 0.3462], ["C", "2i", 0.1694, 0.1449, 0.421], ["C", "2i", 0.2681, 0.4856, 0.1841], ["C", "2i", 0.2585, 0.0195, 0.2107], ["C", "2i", 0.3006, 0.5766, 0.3009], ["C", "2i", 0.2947, 0.1376, 0.8772], ["C", "2i", 0.3727, 0.1786, 0.4151], ["C", "2i", 0.4138, 0.1135, 0.308], ["C", "2i", 0.4646, 0.725, 0.482], ["H", "2i", 0.0427, 0.3399, 0.0248], ["H", "2i", 0.1446, 0.9768, 0.6678], ["H", "2i", 0.1357, 0.1914, 0.5037], ["H", "2i", 0.1961, 0.465, 0.6884], ["H", "2i", 0.2897, 0.9695, 0.1277], ["H", "2i", 0.3149, -0.011, 0.8582], ["H", "2i", 0.3437, 0.2229, 0.8129], ["H", "2i", 0.3947, 0.4678, 0.1487], ["H", "2i", 0.3852, 0.2269, 0.9624], ["H", "2i", 0.4295, 0.8619, 0.6994], ["O", "2i", 0.0871, 0.1063, 0.881], ["N", "2i", 0.4859, 0.6564, 0.379], ["S", "2i", 0.2116, 0.6954, 0.4917], ["F", "2i", 0.2765, 0.6306, 0.9069]], "relaxed_in": "r²SCAN+rVV10", "starting_structure": "a measured one from the Crystallography Open Database"}, "ground_state": {"method": "r²SCAN+rVV10", "program": "dft", "energy_above_hull_meV_per_atom": 245, "magnetic_order": "none"}, "notes_on_the_results": {"notes": ["Without the coupling, neither edge is a threefold level that lies clear of the other bands, so no split-off energy is given.", "The remaining notes are on the crystal's structure and ground state.", "Its volume ends 5% smaller than in the measured structure from which it began. The calculation leaves out thermal and zero-point expansion."]}, "run_times": {"this_property": ["r²SCAN single point, 2 runs (56 atoms): 6 s (18 k-points) and 16 s (90 k-points) on 16 vCPUs (AMD EPYC).", "r²SCAN single point with band energies, 3 runs (56 atoms, 18 k-points): from 15 s (bands at 66 k-points) to 65 s (bands at 111 k-points) on 16 vCPUs, summing to 97 s.", "r²SCAN+SOC single point with band energies (56 atoms, 18 k-points, with a search for the band edges over many further k-points): 21 s on 16 vCPUs (AMD EPYC).", "Together these used 37 vCPU-minutes."]}}